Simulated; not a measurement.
{"formula": "Mg7FeSi4O16", "space_group": "P-1", "property": "infrared spectrum", "method": {"name": "r²SCAN+U (U = 2.5 eV on Fe), from the harmonic vibrations at Γ and the Born charges, with those charges from Berry phases, and with the electronic permittivity in HSE06", "program": "dft", "known_error": "In our tests of r²SCAN on 200 measured infrared and Raman lines of 41 crystals, half of the frequencies were within 1.6% and nine in ten within 7%, soft ones worst, but no intensity was compared with a measurement; none of those tests was on a magnet."}, "notes": ["By symmetry, the optical modes are 36Ag, seen in Raman spectra alone; and 45Au, seen in infrared spectra alone.", "Only a few kinds of bond are examined in naming a mode's motion, so it may also stretch others.", "The lines are at their harmonic, transverse frequencies. Stability away from Γ wasn't calculated. Intensities are areas, averaged over directions and for a mole of the formula as it's written. A relative one has the largest as 100, and is null where symmetry forbids the line. Only the main shares of the kinetic energy are given.", "The remaining notes are on the crystal's structure and ground state.", "In our tests on oxides, the gap in r²SCAN with a U missed measured ones by 0.5 eV on average, and was about as often too wide as too narrow.", "r²SCAN+U can choose the wrong magnetic order, or give one to a crystal that really has none."], "caution": "Some of these results are doubtful; see the notes after them.", "structure": {"cell": {"a": 4.771, "b": 5.98, "c": 10.219, "alpha": 89.87, "beta": 89.87, "gamma": 89.7}, "sites": [["Mg", "1a", 0, 0, 0], ["Mg", "1c", 0, 0.5, 0], ["Mg", "1f", 0.5, 0, 0.5], ["Mg", "2i", 0.0095, 0.7494, 0.2757], ["Mg", "2i", 0.493, 0.7506, 0.7784], ["Fe", "1h", 0.5, 0.5, 0.5], ["Si", "2i", 0.0721, 0.2463, 0.4035], ["Si", "2i", 0.4261, 0.2499, 0.9064], ["O", "2i", 0.2107, 0.2469, 0.5519], ["O", "2i", 0.2146, 0.4621, 0.3315], ["O", "2i", 0.2255, 0.029, 0.3367], ["O", "2i", 0.2348, 0.7502, 0.0909], ["O", "2i", 0.2676, 0.7542, 0.5954], ["O", "2i", 0.277, 0.0338, 0.8372], ["O", "2i", 0.2773, 0.249, 0.0531], ["O", "2i", 0.2779, 0.4679, 0.8376]], "relaxed_in": "r²SCAN+U (U = 2.5 eV on Fe)", "starting_structure": "a calculated one from the Materials Project"}, "values": {"infrared_active_lines": 45, "strongest_line_cm-1": 881, "its_intensity_km_per_mol": 2447, "total_intensity_km_per_mol": 16890, "highest_polar_longitudinal_frequency_cm-1": 1068, "lines": [{"frequency_cm-1": 96, "symmetry": "Au", "relative_intensity": 0, "raman_active": false, "kinetic_energy": "O 35%, Mg 29%, Fe 19%"}, {"frequency_cm-1": 136, "symmetry": "Au", "relative_intensity": 0, "raman_active": false, "kinetic_energy": "O 38%, Fe 24%, Si 20%", "motion": "shifts SiO₄ groups"}, {"frequency_cm-1": 153, "symmetry": "Au", "relative_intensity": 0, "raman_active": false, "kinetic_energy": "Fe 62%, O 20%"}, {"frequency_cm-1": 167, "symmetry": "Ag", "relative_intensity": null, "raman_active": true, "kinetic_energy": "O 58%, Mg 31%"}, {"frequency_cm-1": 182, "symmetry": "Ag", "relative_intensity": null, "raman_active": true, "kinetic_energy": "Mg 43%, O 43%"}, {"frequency_cm-1": 185, "symmetry": "Ag", "relative_intensity": null, "raman_active": true, "kinetic_energy": "O 53%, Mg 30%, Si 17%"}, {"frequency_cm-1": 190, "symmetry": "Au", "relative_intensity": 0, "raman_active": false, "kinetic_energy": "Mg 59%, O 19%, Fe 18%"}, {"frequency_cm-1": 198, "symmetry": "Au", "relative_intensity": 0, "raman_active": false, "kinetic_energy": "O 39%, Mg 37%"}, {"frequency_cm-1": 210, "symmetry": "Au", "relative_intensity": 0, "raman_active": false, "kinetic_energy": "Mg 43%, Fe 29%, O 20%"}, {"frequency_cm-1": 215, "symmetry": "Ag", "relative_intensity": null, "raman_active": true, "kinetic_energy": "O 48%, Si 31%, Mg 21%", "motion": "shifts SiO₄ groups"}, {"frequency_cm-1": 226, "symmetry": "Ag", "relative_intensity": null, "raman_active": true, "kinetic_energy": "O 45%, Si 35%, Mg 20%", "motion": "shifts SiO₄ groups"}, {"frequency_cm-1": 233, "symmetry": "Ag", "relative_intensity": null, "raman_active": true, "kinetic_energy": "O 69%, Mg 16%"}, {"frequency_cm-1": 251, "symmetry": "Au", "relative_intensity": 2, "raman_active": false, "kinetic_energy": "Mg 58%, O 18%, Fe 17%"}, {"frequency_cm-1": 251, "symmetry": "Ag", "relative_intensity": null, "raman_active": true, "kinetic_energy": "O 42%, Mg 39%, Si 19%"}, {"frequency_cm-1": 257, "symmetry": "Au", "relative_intensity": 8, "raman_active": false, "kinetic_energy": "Mg 36%, O 35%, Fe 18%"}, {"frequency_cm-1": 268, "symmetry": "Au", "relative_intensity": 2, "raman_active": false, "kinetic_energy": "Mg 72%, Fe 15%"}, {"frequency_cm-1": 272, "symmetry": "Au", "relative_intensity": 1, "raman_active": false, "kinetic_energy": "Mg 84%"}, {"frequency_cm-1": 273, "symmetry": "Ag", "relative_intensity": null, "raman_active": true, "kinetic_energy": "O 79%", "motion": "turns SiO₄ groups"}, {"frequency_cm-1": 279, "symmetry": "Au", "relative_intensity": 2, "raman_active": false, "kinetic_energy": "Mg 85%"}, {"frequency_cm-1": 288, "symmetry": "Au", "relative_intensity": 10, "raman_active": false, "kinetic_energy": "Mg 64%, O 31%", "motion": "stretches Mg–O"}, {"frequency_cm-1": 292, "symmetry": "Au", "relative_intensity": 18, "raman_active": false, "kinetic_energy": "Mg 73%, O 21%"}, {"frequency_cm-1": 297, "symmetry": "Au", "relative_intensity": 1, "raman_active": false, "kinetic_energy": "O 75%, Mg 24%", "motion": "turns SiO₄ groups"}, {"frequency_cm-1": 307, "symmetry": "Au", "relative_intensity": 9, "raman_active": false, "kinetic_energy": "Mg 68%", "motion": "stretches Mg–O"}, {"frequency_cm-1": 309, "symmetry": "Ag", "relative_intensity": null, "raman_active": true, "kinetic_energy": "O 48%, Mg 39%", "motion": "stretches Mg–O"}, {"frequency_cm-1": 316, "symmetry": "Ag", "relative_intensity": null, "raman_active": true, "kinetic_energy": "O 55%, Mg 29%, Si 15%"}, {"frequency_cm-1": 320, "symmetry": "Ag", "relative_intensity": null, "raman_active": true, "kinetic_energy": "O 53%, Mg 30%, Si 17%", "motion": "stretches Mg–O"}, {"frequency_cm-1": 323, "symmetry": "Ag", "relative_intensity": null, "raman_active": true, "kinetic_energy": "Mg 44%, O 38%, Si 18%", "motion": "stretches Mg–O"}, {"frequency_cm-1": 327, "symmetry": "Au", "relative_intensity": 7, "raman_active": false, "kinetic_energy": "O 53%, Mg 36%", "motion": "stretches Mg–O"}, {"frequency_cm-1": 329, "symmetry": "Ag", "relative_intensity": null, "raman_active": true, "kinetic_energy": "O 62%, Mg 32%"}, {"frequency_cm-1": 340, "symmetry": "Ag", "relative_intensity": null, "raman_active": true, "kinetic_energy": "O 53%, Mg 42%", "motion": "stretches Mg–O"}, {"frequency_cm-1": 344, "symmetry": "Au", "relative_intensity": 18, "raman_active": false, "kinetic_energy": "O 37%, Mg 33%, Fe 25%"}, {"frequency_cm-1": 351, "symmetry": "Au", "relative_intensity": 29, "raman_active": false, "kinetic_energy": "O 48%, Mg 47%", "motion": "stretches Mg–O"}, {"frequency_cm-1": 351, "symmetry": "Ag", "relative_intensity": null, "raman_active": true, "kinetic_energy": "O 91%", "motion": "turns SiO₄ groups"}, {"frequency_cm-1": 357, "symmetry": "Ag", "relative_intensity": null, "raman_active": true, "kinetic_energy": "O 94%", "motion": "turns SiO₄ groups"}, {"frequency_cm-1": 368, "symmetry": "Au", "relative_intensity": 43, "raman_active": false, "kinetic_energy": "Mg 58%, O 34%", "motion": "stretches Mg–O"}, {"frequency_cm-1": 375, "symmetry": "Ag", "relative_intensity": null, "raman_active": true, "kinetic_energy": "O 70%, Mg 30%", "motion": "turns SiO₄ groups"}, {"frequency_cm-1": 376, "symmetry": "Au", "relative_intensity": 19, "raman_active": false, "kinetic_energy": "O 70%, Mg 28%", "motion": "stretches Mg–O"}, {"frequency_cm-1": 382, "symmetry": "Au", "relative_intensity": 14, "raman_active": false, "kinetic_energy": "O 65%, Mg 33%", "motion": "stretches Mg–O"}, {"frequency_cm-1": 383, "symmetry": "Ag", "relative_intensity": null, "raman_active": true, "kinetic_energy": "Mg 69%, O 18%"}, {"frequency_cm-1": 401, "symmetry": "Au", "relative_intensity": 37, "raman_active": false, "kinetic_energy": "O 55%, Mg 44%", "motion": "stretches Mg–O"}, {"frequency_cm-1": 407, "symmetry": "Au", "relative_intensity": 13, "raman_active": false, "kinetic_energy": "O 83%, Mg 16%", "motion": "turns SiO₄ groups"}, {"frequency_cm-1": 408, "symmetry": "Ag", "relative_intensity": null, "raman_active": true, "kinetic_energy": "O 94%", "motion": "bends SiO₄ groups"}, {"frequency_cm-1": 413, "symmetry": "Au", "relative_intensity": 11, "raman_active": false, "kinetic_energy": "O 63%, Mg 34%", "motion": "stretches Mg–O"}, {"frequency_cm-1": 419, "symmetry": "Ag", "relative_intensity": null, "raman_active": true, "kinetic_energy": "O 88%", "motion": "bends SiO₄ groups"}, {"frequency_cm-1": 420, "symmetry": "Au", "relative_intensity": 22, "raman_active": false, "kinetic_energy": "Mg 70%, O 27%", "motion": "stretches Mg–O"}, {"frequency_cm-1": 435, "symmetry": "Ag", "relative_intensity": null, "raman_active": true, "kinetic_energy": "O 84%", "motion": "bends SiO₄ groups"}, {"frequency_cm-1": 440, "symmetry": "Ag", "relative_intensity": null, "raman_active": true, "kinetic_energy": "O 95%", "motion": "bends SiO₄ groups"}, {"frequency_cm-1": 441, "symmetry": "Au", "relative_intensity": 12, "raman_active": false, "kinetic_energy": "Mg 66%, O 30%", "motion": "stretches Mg–O"}, {"frequency_cm-1": 467, "symmetry": "Au", "relative_intensity": 1, "raman_active": false, "kinetic_energy": "O 84%", "motion": "bends SiO₄ groups"}, {"frequency_cm-1": 469, "symmetry": "Au", "relative_intensity": 9, "raman_active": false, "kinetic_energy": "O 54%, Mg 38%", "motion": "stretches Mg–O"}, {"frequency_cm-1": 477, "symmetry": "Au", "relative_intensity": 8, "raman_active": false, "kinetic_energy": "O 79%", "motion": "bends SiO₄ groups"}, {"frequency_cm-1": 485, "symmetry": "Au", "relative_intensity": 16, "raman_active": false, "kinetic_energy": "O 72%, Si 18%", "motion": "bends SiO₄ groups"}, {"frequency_cm-1": 488, "symmetry": "Au", "relative_intensity": 13, "raman_active": false, "kinetic_energy": "O 78%, Mg 17%", "motion": "bends SiO₄ groups"}, {"frequency_cm-1": 505, "symmetry": "Au", "relative_intensity": 10, "raman_active": false, "kinetic_energy": "O 58%, Mg 37%", "motion": "stretches Mg–O"}, {"frequency_cm-1": 509, "symmetry": "Au", "relative_intensity": 10, "raman_active": false, "kinetic_energy": "O 77%, Si 16%", "motion": "bends SiO₄ groups"}, {"frequency_cm-1": 524, "symmetry": "Au", "relative_intensity": 7, "raman_active": false, "kinetic_energy": "O 73%, Si 17%", "motion": "bends SiO₄ groups"}, {"frequency_cm-1": 528, "symmetry": "Au", "relative_intensity": 4, "raman_active": false, "kinetic_energy": "O 72%, Mg 19%", "motion": "bends SiO₄ groups"}, {"frequency_cm-1": 540, "symmetry": "Ag", "relative_intensity": null, "raman_active": true, "kinetic_energy": "O 83%, Si 16%", "motion": "bends SiO₄ groups"}, {"frequency_cm-1": 574, "symmetry": "Ag", "relative_intensity": null, "raman_active": true, "kinetic_energy": "O 86%", "motion": "bends SiO₄ groups"}, {"frequency_cm-1": 577, "symmetry": "Ag", "relative_intensity": null, "raman_active": true, "kinetic_energy": "O 83%", "motion": "bends SiO₄ groups"}, {"frequency_cm-1": 587, "symmetry": "Ag", "relative_intensity": null, "raman_active": true, "kinetic_energy": "O 87%", "motion": "bends SiO₄ groups"}, {"frequency_cm-1": 588, "symmetry": "Au", "relative_intensity": 22, "raman_active": false, "kinetic_energy": "O 67%, Si 28%", "motion": "bends SiO₄ groups"}, {"frequency_cm-1": 598, "symmetry": "Ag", "relative_intensity": null, "raman_active": true, "kinetic_energy": "O 73%, Si 25%", "motion": "bends SiO₄ groups"}, {"frequency_cm-1": 619, "symmetry": "Au", "relative_intensity": 2, "raman_active": false, "kinetic_energy": "O 64%, Si 23%", "motion": "bends SiO₄ groups"}, {"frequency_cm-1": 624, "symmetry": "Ag", "relative_intensity": null, "raman_active": true, "kinetic_energy": "O 70%, Si 22%", "motion": "bends SiO₄ groups"}, {"frequency_cm-1": 824, "symmetry": "Ag", "relative_intensity": null, "raman_active": true, "kinetic_energy": "O 86%", "motion": "stretches Si–O"}, {"frequency_cm-1": 833, "symmetry": "Au", "relative_intensity": 9, "raman_active": false, "kinetic_energy": "O 95%", "motion": "stretches Si–O symmetrically"}, {"frequency_cm-1": 834, "symmetry": "Au", "relative_intensity": 4, "raman_active": false, "kinetic_energy": "O 98%", "motion": "stretches Si–O symmetrically"}, {"frequency_cm-1": 836, "symmetry": "Ag", "relative_intensity": null, "raman_active": true, "kinetic_energy": "O 86%", "motion": "stretches Si–O"}, {"frequency_cm-1": 856, "symmetry": "Ag", "relative_intensity": null, "raman_active": true, "kinetic_energy": "O 72%, Si 28%", "motion": "stretches Si–O"}, {"frequency_cm-1": 863, "symmetry": "Ag", "relative_intensity": null, "raman_active": true, "kinetic_energy": "O 70%, Si 29%", "motion": "stretches Si–O antisymmetrically"}, {"frequency_cm-1": 871, "symmetry": "Au", "relative_intensity": 81, "raman_active": false, "kinetic_energy": "O 63%, Si 35%", "motion": "stretches Si–O antisymmetrically"}, {"frequency_cm-1": 881, "symmetry": "Au", "relative_intensity": 100, "raman_active": false, "kinetic_energy": "O 60%, Si 40%", "motion": "stretches Si–O antisymmetrically"}, {"frequency_cm-1": 888, "symmetry": "Ag", "relative_intensity": null, "raman_active": true, "kinetic_energy": "O 56%, Si 44%", "motion": "stretches Si–O antisymmetrically"}, {"frequency_cm-1": 914, "symmetry": "Au", "relative_intensity": 1, "raman_active": false, "kinetic_energy": "O 57%, Si 42%", "motion": "stretches Si–O antisymmetrically"}, {"frequency_cm-1": 925, "symmetry": "Ag", "relative_intensity": null, "raman_active": true, "kinetic_energy": "O 54%, Si 45%", "motion": "stretches Si–O antisymmetrically"}, {"frequency_cm-1": 948, "symmetry": "Au", "relative_intensity": 56, "raman_active": false, "kinetic_energy": "O 56%, Si 43%", "motion": "stretches Si–O antisymmetrically"}, {"frequency_cm-1": 952, "symmetry": "Ag", "relative_intensity": null, "raman_active": true, "kinetic_energy": "O 57%, Si 43%", "motion": "stretches Si–O antisymmetrically"}, {"frequency_cm-1": 968, "symmetry": "Au", "relative_intensity": 40, "raman_active": false, "kinetic_energy": "O 56%, Si 43%", "motion": "stretches Si–O antisymmetrically"}, {"frequency_cm-1": 969, "symmetry": "Ag", "relative_intensity": null, "raman_active": true, "kinetic_energy": "O 57%, Si 43%", "motion": "stretches Si–O antisymmetrically"}, {"frequency_cm-1": 977, "symmetry": "Au", "relative_intensity": 20, "raman_active": false, "kinetic_energy": "O 53%, Si 46%", "motion": "stretches Si–O antisymmetrically"}]}, "ground_state": {"method": "r²SCAN+U", "program": "dft", "energy_above_hull_meV_per_atom": 1, "magnetic_order": "ferromagnetic", "kind_of_order_is_decided_in_this_method": false}, "notes_on_the_results": {"notes": ["Those differ slightly, which adds to the error of any difference between the runs, and can by itself fail a check.", "The field's k-mesh was a little too coarse. So HSE06's response is corrected by half of the change that PBEsol+U shows from that mesh to a converged one, since HSE06's electronic permittivity changed by about that share in our tests. Uncorrected, the mean electronic permittivity is 2.77. In our tests HSE06's electronic permittivity was 5% below the measured one in MnO, and 7 to 25% below PBEsol+U's in four oxides.", "The second strongest line, at 871 cm⁻¹, is 81% as strong as the strongest, so a small error could make them change places.", "The Born charges, as means over directions and each element's atoms, are 2.08 for Mg, 2.07 for Fe, 2.91 for Si and −1.77 for O. A line's dipole needn't follow from the mean Born charges, since their principal values run from 1.58 to 2.36 for Mg, from 1.45 to 2.46 for Fe and from −2.52 to −1.33 for O.", "The remaining notes are on the crystal's structure and ground state.", "The magnetic order is undecided, since the lowest states are too close to rank with confidence.", "The gap depends on the order: in r²SCAN+U and on the same k-points, another state, with opposed spins and no net moment, has a gap that is 0.10 eV wider."]}, "run_times": {"this_property": ["r²SCAN+U finite-difference Γ-point phonons with their ground state (28 atoms, 32 k-points, spin-polarised): 30 min on 16 vCPUs (Intel Xeon).", "r²SCAN+U single point with Berry-phase polarisation, 85 runs (28 atoms, 60 k-points, spin-polarised): 21 s to 1.9 min each on 16 vCPUs, summing to 71 min.", "HSE06 single point (28 atoms, 12 k-points, spin-polarised): 3.1 min on 16 vCPUs (AMD EPYC).", "HSE06 DFPT permittivity and Born charges with their ground state (28 atoms, 12 k-points, spin-polarised): 11 min on 32 vCPUs (Intel Xeon).", "PBEsol+U single point, 3 runs (28 atoms, spin-polarised): from 13 s (32 k-points) to 40 s (128 k-points) on 16 vCPUs (Intel Xeon), summing to 75 s.", "PBEsol+U search for the lowest filling of the orbitals (28 atoms, 12 k-points, spin-polarised, light settings): 36 s on 4 vCPUs (Intel Xeon).", "PBEsol+U single point with band energies, 2 runs (28 atoms, 128 k-points, spin-polarised): 35 s (bands at 29 k-points) and 61 s (bands at 139 k-points) on 16 vCPUs (Intel Xeon).", "PBEsol+U DFPT permittivity and Born charges with their ground state (28 atoms, 12 k-points, spin-polarised): 2.3 min on 16 vCPUs (Intel Xeon).", "PBEsol+U DFPT permittivity and Born charges with their ground state (28 atoms, 32 k-points, further k-points of its own for the field's response, spin-polarised): 7.0 min on 16 vCPUs (Intel Xeon).", "Together these used 37 vCPU-hours."]}}